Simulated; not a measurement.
{"formula": "Tl2BeF4", "space_group": "Pnma", "property": "Seebeck coefficient against doping and temperature", "of": {"carriers": "holes"}, "method": {"name": "Boltzmann equation at a constant relaxation time, on HSE06's bands with spin–orbit coupling, as our own script fitted them to its levels and r²SCAN's", "program": "The DFT code and BoltzTraP2 26.3.1", "known_error": "In our only tests with gaps over 1 eV in r²SCAN, on three oxides and TiCoSb, whose gaps reach 2.2 eV, it fell short of all 14 measured coefficients, typically by a third. Our checks add no k-points between the lines that a note describes, so a value can occasionally be off by several times what they show, above all where many bands cross near an edge, as in a supercell."}, "notes": ["Each mass is that of one parabolic band with as many holes and the same conductivity or Seebeck coefficient.", "The values without an axis are for grains of all orientations side by side.", "While one sign of carrier conducts, the coefficient depends on how the relaxation time changes with energy, and not on its length. The second set of values has scattering in proportion to the density of states, which in doped crystals missed measurements by more, nearly always falling short, and sometimes had the wrong sign.", "Doping only moves the Fermi level in the static crystal's bands, which is crude at 10²¹ per cm³. Phonon drag and polarons are left out, and whether the crystal can be so doped or so heated isn't calculated.", "The remaining notes are on the crystal's structure and ground state.", "Without spin–orbit coupling, the gap in r²SCAN of a halide of Tl or Pb is typically about 10% too narrow.", "With spin–orbit coupling a gap in r²SCAN is usually too narrow, so it needn't be nearer the real one than the gap without."], "caution": "Some of these results are doubtful; see the notes after them.", "values": {"net_doping_per_cm3": [1e+18, 1e+19, 1e+20, 1e+21], "seebeck_coefficient_microvolt_per_K": {"300 K": [753, 554, 356, 160], "600 K": [807, 608, 410, 212], "900 K": [839, 641, 442, 244]}, "seebeck_coefficient_with_scattering_by_density_of_states_microvolt_per_K": {"300 K": [723, 524, 327, 134], "600 K": [802, 604, 406, 214], "900 K": [866, 668, 470, 277]}, "seebeck_coefficient_by_axis_microvolt_per_K": {"a": {"300 K": [754, 555, 357, 158], "600 K": [803, 604, 406, 206], "900 K": [835, 637, 438, 240]}, "b": {"300 K": [742, 544, 345, 147], "600 K": [806, 608, 409, 213], "900 K": [851, 652, 454, 258]}, "c": {"300 K": [771, 573, 376, 192], "600 K": [819, 620, 422, 220], "900 K": [829, 630, 432, 229]}}, "conductivity_over_relaxation_time_1e18_per_ohm_m_s": {"300 K": [0.0048, 0.048, 0.47, 4.4], "600 K": [0.0034, 0.034, 0.34, 3.2], "900 K": [0.0027, 0.027, 0.27, 2.6]}, "conductivity_over_relaxation_time_by_axis_1e18_per_ohm_m_s": {"a": {"300 K": [0.0068, 0.068, 0.67, 6.3], "600 K": [0.0048, 0.048, 0.47, 4.4], "900 K": [0.0037, 0.037, 0.37, 3.5]}, "b": {"300 K": [0.0051, 0.051, 0.5, 4.5], "600 K": [0.0034, 0.034, 0.34, 3.1], "900 K": [0.0028, 0.028, 0.28, 2.6]}, "c": {"300 K": [0.0025, 0.025, 0.24, 2.4], "600 K": [0.0021, 0.021, 0.21, 2.0], "900 K": [0.0017, 0.017, 0.17, 1.6]}}, "fermi_level_below_the_valence_band_top_eV": {"300 K": [-0.17, -0.11, -0.05, 0.02], "600 K": [-0.39, -0.27, -0.15, -0.03], "900 K": [-0.63, -0.45, -0.27, -0.08]}, "conductivity_mass_in_electron_masses": {"300 K": [5.9, 5.9, 6.0, 6.4], "600 K": [8.2, 8.2, 8.3, 8.8], "900 K": [10, 10, 10, 11]}, "seebeck_mass_in_electron_masses": {"300 K": [7.4, 7.4, 7.4, 6.7], "600 K": [5.7, 5.7, 5.6, 5.3], "900 K": [4.8, 4.8, 4.8, 4.6]}, "highest_power_factor_over_relaxation_time_1e10_W_per_m_K2_s": {"300 K": 11, "600 K": 14, "900 K": 15}, "doping_at_that_power_factor_per_cm3": {"300 K": 8e+20, "600 K": 1e+21, "900 K": 1e+21}, "seebeck_coefficient_at_that_power_factor_microvolt_per_K": {"300 K": 179, "600 K": 212, "900 K": 244}, "gap_of_these_bands_eV": 5.14}, "structure": {"cell": {"a": 7.705, "b": 5.772, "c": 10.292}, "sites": [["Tl", "4c", 0.0154, 0.25, 0.1895], ["Tl", "4c", 0.3345, 0.25, 0.9085], ["Be", "4c", 0.2576, 0.25, 0.5794], ["F", "4c", 0.2009, 0.25, 0.4335], ["F", "4c", 0.4571, 0.25, 0.5927], ["F", "8d", 0.1789, 0.0295, 0.6429]], "relaxed_in": "r²SCAN", "starting_structure": "a measured one from the Crystallography Open Database"}, "ground_state": {"method": "r²SCAN", "program": "dft", "energy_above_hull_meV_per_atom": 0, "magnetic_order": "none"}, "notes_on_the_results": {"notes": ["The holes are so heavy that they may hop rather than move in bands, which the calculation assumes.", "The bands are r²SCAN's, corrected by a fit to HSE06's own levels at 36 k-points. Near the edges the fit misses a point that is left out of it by about 7 meV, on average.", "The bands have a gap of 5.14 eV, against a gap of 4.48 eV in r²SCAN with spin–orbit coupling.", "Within 0.3 eV of their top, the valence bands have maxima at the zone-boundary point k = (0, 0.5, 0.5) (one valley, shared by 2 bands), at a point near k = (0.5, 0.31, 0) (2 valleys, 0.09 eV lower) and at a point near k = (0.15, 0.39, 0) (2 valleys, 0.12 eV lower). Here k is in the reciprocal axes of the conventional cell. Valleys with a barrier of under 15 meV between them count as one. Where two bands cross, the interpolation can make the crossing look like a valley.", "The sums count the calculated bands' states within 1.2 eV of the band edges, with BoltzTraP2's limit on the Fermi function's argument (fd._FD_XMAX) set to 60. For the second set, our script finds the mean squared velocity at each energy in bins of 0.005 meV, on up to eight randomly shifted k-meshes.", "BoltzTraP2 interpolated the bands from 383 k-points that symmetry leaves distinct, and misses further points near the edges by about 2 meV. The crystal's lattice planes lie up to 10.3 Å apart, so each k-point near a band edge was put on a line of 12 across the zone, at right angles to those planes. As a check, the sums were repeated with lines of half as many, and with a Fourier series that is smoother from one line to the next, each time with other random shifts. That changes the given tables of Seebeck coefficients and conductivities by 3% or less, with a coefficient's size taken as at least 86 μV/K and at most 500.", "The highest power factor is sought among the dopings of 10¹⁷ to 10²¹ per cm³ that give the coefficient the carriers' own sign, and leave the Fermi level within 0.5 eV of the gap. At 600 and 900 K it is still rising at one of those limits."]}, "run_times": {"this_property": ["r²SCAN+SOC single point with band energies, 6 runs (28 atoms, 24 k-points): from 30 s (bands at 6 k-points) to 82 s (bands at 56 k-points) on 16 vCPUs (Intel Xeon), summing to 5.3 min.", "Gaussian-process model of a hybrid's correction to the bands, 3 runs: 1 to 2 s each on 4 vCPUs (AMD EPYC), summing to 5 s.", "HSE06+SOC single point with band energies, 5 runs (28 atoms, 12 k-points, bands at 6 k-points, light settings): 98 s to 3.8 min each on 32 vCPUs (Intel Xeon), summing to 14 min.", "r²SCAN+SOC single point with band energies, 4 runs (28 atoms, 24 k-points): from 2.0 min (bands at 60 k-points) to 3.4 min (bands at 61 k-points) on 16 vCPUs (Intel Xeon), summing to 12 min.", "BoltzTraP2, band interpolation and Boltzmann transport, 3 runs (28 atoms, 16 bands): from 18 s (252 irreducible k-points) to 19 s (383 irreducible k-points) on 4 vCPUs (AMD EPYC), summing to 56 s.", "BoltzTraP2, band interpolation and search for valleys (28 atoms, 16 bands, 146 irreducible k-points): 3 s on 4 vCPUs (AMD EPYC).", "Together these used 12 vCPU-hours."]}}